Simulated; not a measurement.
{"formula": "Ta3Mo", "space_group": "P4/nmm", "property": "Bader charges", "method": {"name": "r²SCAN, with Bader's analysis of the density", "program": "our DFT code", "known_error": "In our tests on over 100 crystals, our DFT code's and VASP's mean charges of an element differed by 0.01 e in the median, and by about 0.3 e at most, in perchlorates, where our DFT code's match a calculation with all the electrons."}, "notes": ["Sites are numbered by element in the order of the structure's list, and are given only where an element's atoms differ by 0.05 e or more.", "A Bader charge is not an oxidation state: in a salt it's usually smaller, and in an alloy it also counts how the atoms share the space.", "Our own script averages the atoms' charges, and gives any maximum of the density on a bond between two like atoms of a non-metal or metalloid to those atoms.", "Electrons between the atoms, as in an electride, count as an atom's unless the density has a maximum there.", "The values leave out spin–orbit coupling."], "structure": {"origin_choice": 2, "cell": {"a": 3.247, "c": 13.154}, "sites": [["Ta", "2c", 0.25, 0.25, 0.063], ["Ta", "2c", 0.25, 0.25, 0.5673], ["Ta", "2c", 0.25, 0.25, 0.8053], ["Mo", "2c", 0.25, 0.25, 0.3144]], "relaxed_in": "r²SCAN", "starting_structure": "a calculated one from the Alexandria database"}, "values": {"mean_charges_e": {"Ta": 0.2, "Mo": -0.6}, "charges_of_unlike_sites_e": {"Ta1": -0.01, "Ta2": 0.3, "Ta3": 0.3}, "mean_basin_volumes_Å3": {"Ta": 17.1, "Mo": 17.9}}, "ground_state": {"method": "r²SCAN", "program": "our DFT code", "energy_above_hull_meV_per_atom": 15, "magnetic_order": "none"}, "notes_on_the_results": {"notes": ["The remaining notes are on the crystal's structure and ground state.", "Another structure of this formula, one from Alexandria in space group Immm, lies 8 meV per atom below the crystal."]}, "run_times": {"this_property": ["Our DFT code, r²SCAN single point with Bader charges (8 atoms, 676 k-points): 41 s on 4 vCPUs (Intel Xeon)."]}}